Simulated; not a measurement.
{"formula": "CsAg(SeO4)2", "space_group": "C2/m", "property": "Bader charges", "method": {"name": "r²SCAN, with Bader's analysis of the density", "program": "our DFT code", "known_error": "In our tests on over 100 crystals, our DFT code's and VASP's mean charges of an element differed by 0.01 e in the median, and by about 0.3 e at most, in perchlorates, where our DFT code's match a calculation with all the electrons."}, "notes": ["Sites are numbered by element in the order of the structure's list, and are given only where an element's atoms differ by 0.05 e or more.", "A Bader charge is not an oxidation state: in a salt it's usually smaller, and in an alloy it also counts how the atoms share the space.", "Our own script averages the atoms' charges, and gives any maximum of the density on a bond between two like atoms of a non-metal or metalloid to those atoms.", "The remaining notes are on the crystal's structure and ground state.", "In our tests on oxides and fluorides of Cu or Ag that is beyond divalent, the gap in r²SCAN was typically 45 to 65% narrower than HSE06's, which may itself be too wide."], "structure": {"cell": {"a": 10.613, "b": 5.347, "c": 7.909, "beta": 115.18}, "sites": [["Cs", "2a", 0, 0, 0], ["Ag", "2d", 0, 0.5, 0.5], ["Se", "4i", 0.1965, 0, 0.645], ["O", "4i", 0.1792, 0, 0.4327], ["O", "4i", 0.3524, 0, 0.8101], ["O", "8j", 0.114, 0.2468, 0.6916]], "relaxed_in": "r²SCAN", "starting_structure": "a calculated one, made by putting other elements into a structure from the Materials Project or the Crystallography Open Database and relaxing it with the learned potential PET-OMat"}, "values": {"mean_charges_e": {"Cs": 0.94, "Ag": 1.31, "Se": 2.91, "O": -1.01}, "charges_of_unlike_sites_e": {"O1": -1.06, "O2": -1.04, "O3": -0.97}, "mean_basin_volumes_Å3": {"Cs": 36.2, "Ag": 15.7, "Se": 8.2, "O": 16.1}}, "ground_state": {"method": "r²SCAN", "program": "our DFT code", "energy_above_hull_meV_per_atom": 31, "magnetic_order": "none"}, "notes_on_the_results": {"notes": ["The basins leave out 3% of the cell, where the density is under 0.001 electrons per bohr³."]}, "run_times": {"this_property": ["Our DFT code, r²SCAN single point with Bader charges (12 atoms, 192 k-points): 28 s on 4 vCPUs (Intel Xeon)."]}}